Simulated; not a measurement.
{"formula": "BaPt4Ga2", "space_group": "P4_2/mnm", "property": "optical response and colour of a metal", "method": {"name": "r²SCAN", "program": "dft", "known_error": "In our tests on 21 metals, its reflectance near 633 nm missed the measured one by 4 percentage points in the median, but by 19 to 28 in copper, TiN and AuAl₂, and in an earlier test by 38 in VN."}, "notes": ["The spectrum is that of independent particles, without local fields or spin–orbit coupling. The free electrons' damping isn't calculated, but taken as 0.1 eV. The transitions between bands are smeared by 0.1 eV, and their lifetimes, which would smooth peaks and dips, are left out.", "A reflectance is a flat surface's at normal incidence, and the colour is that of its mirror reflection in daylight. They and ε are means over polarisations. The film is free-standing and has that mean ε, and the sunlight is AM1.5G. The sphere is far smaller than the wavelength, and a value for a range is a mean over photon energy.", "The lowest plasmon is taken as the first energy at which ε₁ rises through zero with an ε₂ under 2, or under 5 if that zero is sharp. The strongest peak of energy loss can lie far higher. Over 8 eV ε₁ often grazes zero, so the plasmon can be many eV wide, and another zero could have counted. Its energy hasn't been tested against measurement."], "values": {"unscreened_plasma_energy_of_free_electrons_eV": 4.3, "least_unscreened_plasma_energy_over_polarisations_eV": 3.23, "polarisation_of_plasmon_and_onset": "along c", "lowest_plasmon_eV": 15.93, "interband_onset_eV": null, "reflectance_percent": {"450 nm": 54, "550 nm": 54, "633 nm": 58, "650 nm": 57}, "permittivity_at_633_nm": {"ε1": 0.55, "ε2": 24}, "interband_ε2": {"0.5 eV": 30, "0.75 eV": 29, "1 eV": 30, "1.25 eV": 21, "1.5 eV": 19, "2 eV": 23, "3 eV": 13, "5 eV": 6.0}, "colour_CIELAB": {"L*": 79, "a*": 3, "b*": 1, "C*": 3}, "sunlight_absorbed_by_an_opaque_piece_percent": 43, "daylight_through_a_10_nm_film_percent": 23, "width_of_hyperbolic_range_eV": 0.0, "absorption_of_a_small_sphere_in_water_um2_per_um3": {"400 to 700 nm": 15, "700 to 1350 nm": 4.8}, "mean_interband_ε2_from_800_to_2500_nm": 26}, "structure": {"cell": {"a": 8.001, "c": 4.023}, "sites": [["Ba", "2a", 0, 0, 0], ["Pt", "8i", 0.1582, 0.5853, 0], ["Ga", "4f", 0.2727, 0.2727, 0]], "relaxed_in": "r²SCAN", "starting_structure": "a guess, made by putting other elements into a known structure and scaling its cell"}, "ground_state": {"method": "r²SCAN", "program": "dft", "energy_above_hull_meV_per_atom": 96, "magnetic_order": "none"}, "notes_on_the_results": {"notes": ["The free electrons' plasma energy is 4.30 eV (3.2 across c and 5.9 along c). The plasmon is given for light polarised along c, where the crystal conducts best. That polarisation's ε₁ first rises through zero at 4.88 eV, but with an ε₂ of 5.0 that is too damped to count as a plasmon. The lowest zero that is sharp, or has little loss, is the plasmon at 15.93 eV.", "Up to 8 eV, the mean ε₂ of the transitions between bands has a local peak of 25 at 1.9 eV. For light polarised along c, the ε₂ of the transitions between bands is already over 1 at 0.3 eV, the lowest energy that is looked at, so no onset is given. A clear window, in which it stays under 1 just above the plasmon, is looked for only where the plasmon lies under 5 eV.", "At 633 nm, by axis, ε is 4.7 + 26i across c and −7.8 + 21i along c. Depending on the polarisation, it reflects 55% across c and 62% along c, a contrast of 7 points.", "The absorption of a small sphere of it in water has no strong, clear peak between 0.5 and 5 eV, but rises to 61 μm² per μm³ by 5 eV. The sphere's plasmon needs ε₁ near −3.5 and a small ε₂.", "From 0.68 eV to 2.82 eV, ε₁ is negative for one polarisation and positive for another, and that is the widest of several such stretches. But to count as hyperbolic it has to be larger in size than ε₂ in both, and no such range is 0.05 eV wide. Within that stretch it comes nearest at 1.48 eV, where ε is 12 + 18i across c and −17 + 23i along c."]}, "run_times": {"this_property": ["r²SCAN single point with independent-particle optics (14 atoms, 224 k-points, 112-point k-mesh for the optics, 238 bands, k·p interpolation between the k-points): 5.5 min on 4 vCPUs (Intel Xeon)."]}}